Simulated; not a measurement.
{"formula": "SrMn3(PO4)3", "space_group": "Imma", "property": "lattice thermal conductivity", "of": {"temperature_K": 600}, "method": {"name": "the phonons' Boltzmann equation with three-phonon, four-phonon and isotope scattering but none by spins, and wave-like tunnelling between branches, on forces from r²SCAN+U", "program": "The DFT code, phono3py 4.13 and FourPhonon 1.3, with our own scripts for the force constants", "known_error": "In our test of r²SCAN near 300 K on 44 crystals that are bonded in three dimensions, it lay typically 13% above single crystals' measured values and 50% above polycrystals', and one in ten was off by a factor of 2. None of those was a metal or a magnet, or held hydrogen."}, "notes": ["The conductivity is a mean over directions, for the perfect lattice as it is at 0 K, whether or not that survives to this temperature.", "The force constants were fitted to the forces in 20 randomly displaced supercells, with Born charges found by perturbation theory with PBEsol+U, on the crystal as relaxed in that, with a U of 3.9 eV on Mn.", "The forces are those of the antiferromagnetic state that was calculated, at 0 K. Heat that the spins carry is left out, and so is their scattering of phonons. That scattering would lower the lattice's part, above all where the spins are disordered. In our test at 300 K, MnF₂, MnO and MnTe, and NiO and Fe₂O₃ with a U, came out at 0.7 to 1.4 times their measured conductivities, but Cr₂O₃ at 3.4 times.", "The strongest bonds set the cubic forces' share, which says little of a loosely held atom.", "The carriers' medians are weighted by the heat that each mode carries, and that of the free path needn't be the product of the other two. These medians follow whichever modes still carry the heat, so more scattering can raise them.", "Branches are counted from the lowest at each wavevector.", "The phonons' mesh has 126 wavevectors, and a listed mode's share of the heat is that of all its equivalent wavevectors together. The modes nearest Γ also stand for the longer waves that the mesh misses, so their shares, and those of the lowest frequencies, depend on the mesh.", "Tunnelling between branches is in the conductivity, and is left out of the shares of the heat and of the medians.", "The grains' walls are taken to scatter every phonon. The values by axis within one grain have the bulk crystal's tunnelling.", "An element's sites are numbered in the order in which the structure lists them.", "The heat capacity and the diffusivity too are the vibrations' alone.", "Wavevectors q are in the reciprocal axes of the conventional cell.", "The remaining notes are on the crystal's structure and ground state.", "In our tests on oxides of divalent Mn or Ni, the gap in r²SCAN with a U was mostly too narrow, by up to 1.8 eV.", "r²SCAN+U can choose the wrong magnetic order, or give one to a crystal that really has none."], "structure": {"cell": {"a": 10.303, "b": 13.914, "c": 6.633}, "sites": [["Sr", "4e", 0, 0.25, 0.3948], ["Mn", "4a", 0, 0, 0], ["Mn", "8g", 0.25, 0.6323, 0.25], ["P", "4e", 0, 0.25, 0.9087], ["P", "8g", 0.25, 0.0734, 0.25], ["O", "8h", 0, 0.1604, 0.0411], ["O", "8i", 0.1173, 0.25, 0.7614], ["O", "16j", 0.1387, -0.0006, 0.1983], ["O", "16j", 0.2053, 0.1338, 0.4279]], "relaxed_in": "r²SCAN+U (U = 1.7 eV on Mn)", "starting_structure": "a measured one from the Crystallography Open Database"}, "values": {"conductivity_W_per_m_K": 2.0, "conductivity_by_axis_W_per_m_K": {"a": 2.1, "b": 1.7, "c": 2.4}, "isotopically_pure_conductivity_W_per_m_K": 2.1, "conductivity_in_100_nm_grains_W_per_m_K": 1.8, "conductivity_by_axis_within_one_100_nm_grain_W_per_m_K": {"a": 1.9, "b": 1.4, "c": 2.0}, "frequency_below_which_heat_is_carried_in_100_nm_grains_cm-1": {"50%": 72, "90%": 371}, "percent_of_heat_by_the_lowest_three_branches_in_100_nm_grains": 58, "lattice_thermal_diffusivity_mm2_per_s": 0.7, "isochoric_heat_capacity_MJ_per_m3_K": 2.91, "heat_carriers": {"median_free_path_nm": 13, "median_speed_km_per_s": 3.1, "median_lifetime_ps": 3.4, "percent_of_heat_capacity_that_carries_half_the_heat": 0.52}, "frequency_below_which_heat_is_carried_cm-1": {"50%": 60, "90%": 343}, "percent_of_heat_by_frequency_cm-1": {"0 to 100": 70, "100 to 200": 15, "200 to 300": 3, "300 to 400": 5, "400 to 500": 1, "500 to 600": 1, "over 600": 4}, "percent_of_heat_by_branch": {"1": 31, "2": 20, "3": 14, "4": 2, "5": 2, "6": 1, "7 to 114": 30}, "modes_that_carry_the_most_heat": [{"branch": 1, "at": "q = (0, 0, 1/7)", "equivalent_wavevectors": 2, "frequency_cm-1": 24, "speed_km_per_s": 3.3, "lifetime_ps": 38, "percent_of_heat": 5.5}, {"branch": 1, "at": "q = (0, 1/3, 0)", "equivalent_wavevectors": 2, "frequency_cm-1": 25, "speed_km_per_s": 3.1, "lifetime_ps": 32, "percent_of_heat": 4.7}, {"branch": 2, "at": "q = (0, 0, 1/7)", "equivalent_wavevectors": 2, "frequency_cm-1": 27, "speed_km_per_s": 3.7, "lifetime_ps": 20, "percent_of_heat": 3.6}, {"branch": 3, "at": "q = (0, 1/3, 0)", "equivalent_wavevectors": 2, "frequency_cm-1": 52, "speed_km_per_s": 6.2, "lifetime_ps": 5.3, "percent_of_heat": 3.1}, {"branch": 3, "at": "q = (0, 1/3, 1/7)", "equivalent_wavevectors": 4, "frequency_cm-1": 68, "speed_km_per_s": 5.7, "lifetime_ps": 3.5, "percent_of_heat": 3.0}, {"branch": 1, "at": "q = (1/3, 1/3, 0)", "equivalent_wavevectors": 4, "frequency_cm-1": 46, "speed_km_per_s": 3.0, "lifetime_ps": 9.1, "percent_of_heat": 2.8}, {"branch": 1, "at": "q = (0, 1/3, 1/7)", "equivalent_wavevectors": 4, "frequency_cm-1": 39, "speed_km_per_s": 3.4, "lifetime_ps": 9.2, "percent_of_heat": 2.8}, {"branch": 1, "at": "q = (1/3, 1/3, 1/7)", "equivalent_wavevectors": 8, "frequency_cm-1": 51, "speed_km_per_s": 3.1, "lifetime_ps": 5.0, "percent_of_heat": 2.7}], "heat_capacity_weighted_anharmonic_linewidth_percent_of_frequency": 4.0, "cubic_forces_at_classical_thermal_displacements_percent_of_harmonic": 20, "four_phonon_percent_of_heat_carrying_phonons_scattering": 13, "tunnelling_percent_of_conductivity": 28}, "ground_state": {"method": "r²SCAN+U", "program": "dft", "energy_above_hull_meV_per_atom": 0, "magnetic_order": "antiferromagnetic"}, "notes_on_the_results": {"notes": ["The conductivity would be 12% higher without four-phonon scattering, and unchanged in the relaxation-time approximation.", "Our own correction for the longest sound waves, which phono3py's mesh samples poorly, gives 13% of the conductivity.", "Tunnelling isn't calculated again for the mean values without four-phonon scattering, with one isotope of each element and in grains, but is held at 0.58 W/(m K).", "By the fitted force constants, the lowest optical mode at Γ is 83 cm⁻¹, moving the atoms mostly along c, with 41% of its kinetic energy on Mn (41% on Mn2), 40% on O (24% on O4 and 15% on O3) and 19% on P (19% on P2); and the lowest mode of the waves that double the cell, at q = (1/2, 1/2, 0), is 62 cm⁻¹, with 30% of its kinetic energy on O (11% on O4), 28% on Sr, 27% on Mn (22% on Mn2) and 15% on P.", "A separate calculation of its harmonic spectrum, by frozen waves, found no imaginary mode at its own wavevectors."]}, "run_times": {"this_property": ["Drawing of randomly displaced supercells: 7 s on 4 vCPUs (Intel Xeon).", "r²SCAN+U single point, 22 runs (spin-polarised): from 98 s (304 atoms, 1 k-point) to 6.4 min (228 atoms, 2×2×2 k-mesh) on 16 vCPUs (AMD EPYC), summing to 83 min.", "r²SCAN+U single point, 2 runs (380 atoms, 2×2×2 k-mesh, spin-polarised): 10 to 12 min each on 32 vCPUs (AMD EPYC).", "PBEsol+U single point, 4 runs (76 atoms, spin-polarised): from 28 s (12 k-points) to 78 s (64 k-points) on 16 vCPUs (AMD EPYC), summing to 3.0 min.", "PBEsol+U search for the lowest filling of the orbitals (76 atoms, 4 k-points, spin-polarised, light settings): 62 s on 4 vCPUs (AMD EPYC).", "PBEsol+U relaxation (76 atoms, 24 k-points, spin-polarised, 6 steps): 71 s on 16 vCPUs (AMD EPYC).", "PBEsol+U single point with band energies, 2 runs (76 atoms, 54 k-points, spin-polarised): 69 s (bands at 16 k-points) and 2.5 min (bands at 58 k-points) on 16 vCPUs (AMD EPYC).", "PBEsol+U DFPT permittivity and Born charges with their ground state (76 atoms, 54 k-points, spin-polarised): 2.7 h on 32 vCPUs (Intel Xeon).", "phono3py and FourPhonon, phonon Boltzmann transport with three-phonon scattering and randomly sampled four-phonon processes, after a fit of force constants to given forces (38 atoms, 126 three-phonon q-points): 8.3 min on 16 vCPUs (AMD EPYC).", "Together these used 126 vCPU-hours."]}}